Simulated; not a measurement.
{"formula": "HoPdBi", "space_group": "F-43m", "property": "surface energy and work function", "of": {"face": "(1 1 1)", "terminations": ["Bi, with Pd at 0.96 Å beneath it as cut", "Ho, with Pd at 0.96 Å beneath it as cut"]}, "method": {"name": "r²SCAN on a slab", "program": "our DFT code", "known_error": "In our r²SCAN tests, work functions were 0.2 eV too low on average and up to 0.7 (37 faces of 16 crystals), and five elements' mean surface energies within 21% of measurement; compounds' are untested."}, "notes": ["The surface stress is rough: in our test on one face of a metal, it went from 0.8 to 1.9 N/m with the mesh and the thickness.", "The cut breaks 15.7 Ho–Bi (3.33 Å), 5.2 Ho–Pd (2.88 Å) and 5.2 Pd–Bi (2.88 Å) bonds per nm², for the two new faces together.", "The slab's two sides differ, so its energy and stress are their means, and any pair of numbers is in the order of the terminations.", "The slab is bare and stoichiometric. A learned potential (PET-OMat) chose its cut and starting positions, from which r²SCAN relaxed it, with its middle held. A reconstruction may have been missed, and no other thickness was tried.", "The values leave out spin–orbit coupling.", "The remaining notes are on the crystal's structure and ground state.", "Ho is calculated as trivalent, with its 4f electrons held in the core, so their moment and levels are left out. Its PAW file is pslibrary's, regenerated with an added f projector that was set by agreement with VASP.", "The ground state's values with spin–orbit coupling are our DFT code's without it, plus the changes that VASP finds in r²SCAN, since our DFT code can't add it with our PAW files that hold 4f electrons in the core."], "caution": "The crystal's structure or ground state is in some doubt; see the notes after the results.", "values": {"mean_surface_energy_J_per_m2": 1.45, "work_function_eV": [4.88, 3.25], "mean_tensile_surface_stress_averaged_over_directions_N_per_m": 0.8, "outer_atoms_move_out_from_slab_middle_A": [{"Bi": -0.13}, {"Ho": -0.07}]}, "structure": {"cell": {"a": 6.65}, "sites": [["Ho", "4a", 0, 0, 0], ["Pd", "4c", 0.25, 0.25, 0.25], ["Bi", "4b", 0.5, 0.5, 0.5]], "relaxed_in": "r²SCAN", "starting_structure": "a calculated one from the Materials Project", "slab": {"atoms": 12, "thickness_A": 15.4, "surface_cell": {"a": 4.7, "b": 4.7, "gamma": 120.0}}}, "ground_state": {"method": "r²SCAN", "program": "our DFT code", "energy_above_hull_meV_per_atom": 0, "magnetic_order_without_4f_moments": "none"}, "notes_on_the_results": {"notes": ["The remaining notes are on the crystal's structure and ground state.", "The ground state's bands, in r²SCAN, touch or overlap only slightly, and that functional can close a real gap."]}, "run_times": {"this_property": ["The learned potential PET-OMat, first guess at the structure, which DFT may not use (3 atoms): 11 s on 4 vCPUs (AMD EPYC).", "The learned potential PET-OMat, screening and relaxations of candidate slabs, 3 runs (at most 112 atoms): from 24 s (1 face) to 98 s (8 faces) on 16 vCPUs (AMD EPYC), summing to 2.8 min.", "Our DFT code, r²SCAN relaxation in a fixed cell, 4 runs (cell with vacuum): from 11 s (12 atoms, 64 k-points, 4 steps) to 38 s (30 atoms, 36 k-points, 4 steps) on 16 vCPUs (AMD EPYC), summing to 1.7 min.", "Our DFT code, r²SCAN single point, 3 runs (cell with vacuum): from 26 s (15 atoms, 144 k-points) to 52 s (30 atoms, 81 k-points) on 16 vCPUs (AMD EPYC), summing to 1.9 min.", "Our DFT code, r²SCAN single point, 5 runs: from 1.8 min (3 atoms, 2,448 k-points) to 3.8 min (3 atoms, 3,024 k-points) on 4 vCPUs (Intel Xeon), summing to 13 min.", "Our DFT code, r²SCAN single point with band energies (21 atoms, 108 k-points, bands at 22 k-points, cell with vacuum): 51 s on 16 vCPUs (AMD EPYC).", "Together these used 2.8 vCPU-hours.", "These runs were for 4 cuts of its faces together."]}}